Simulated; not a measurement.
{"formula": "Sc4RuAg", "space_group": "P4/mmm", "property": "a calculation that gave no result", "of": {"calculation": "magnetocrystalline anisotropy", "settings": {"functional": "r2SCAN", "self-consistent": false}}, "method": {"name": "magnetocrystalline anisotropy, for the crystal as relaxed in r²SCAN", "program": "dft"}, "caution": "The crystal's structure or ground state is in some doubt; see the notes after the results.", "structure": {"cell": {"a": 3.273, "c": 11.492}, "sites": [["Sc", "2g", 0, 0, 0.339], ["Sc", "2h", 0.5, 0.5, 0.131], ["Ru", "1a", 0, 0, 0], ["Ag", "1d", 0.5, 0.5, 0.5]], "relaxed_in": "r²SCAN", "starting_structure": "a calculated one from the Alexandria database"}, "ground_state": {"method": "r²SCAN", "program": "dft", "energy_above_hull_meV_per_atom": 79, "magnetic_order": "antiferromagnetic", "kind_of_order_is_decided_in_this_method": false}, "notes_on_the_results": {"notes": ["The anisotropy is not settled, since the spins' response to spin–orbit coupling could not be solved.", "The remaining notes are on the crystal's structure and ground state.", "The magnetic order is undecided, since a last start reached a state below the one that is given, and no other orders were tried there. DFT often gives a metal weak moments that the real one lacks, so this one's may not be real.", "Against the structure on which the magnetic orders were first compared, the lowest one's relaxation strains the crystal by up to 3.2% and shifts atoms by up to 0.06 Å.", "Relaxed from the opposed order's symmetrised structure and larger moments, the crystal reaches a state with parallel spins that lies 17.1 meV per magnetic atom below the state that is given. That shifts atoms by up to 0.03 Å, and the gain includes any tilts or other moves that come with it."]}, "run_times": {"this_calculation": ["r²SCAN single point with force-theorem magnetic anisotropy, stopped by an error (6 atoms, 288 k-points, spin-polarised): 31 s on 16 vCPUs (AMD EPYC)."]}}